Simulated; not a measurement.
{"formula": "CsRb2UBr6", "space_group": "P2_1/c", "property": "magnetic ground state among collinear orders", "method": {"name": "r²SCAN+U (U = 1 eV on uranium)", "program": "dft", "known_error": "On oxides and halides of Ce and uranium we have tested it on only two measured magnets, which are too few to give its error."}, "notes": ["The moments are spins alone, and a site's is that within a sphere whose radius is about 0.4 of its atom's shortest bond.", "The values with spin–orbit coupling rest on a further run, with no atom moved and the spins started along c. All the others leave it out. A small change in an actinide's spin doesn't show that the coupling matters little.", "The moments on uranium are the spins alone, without the orbital moment, which opposes the spin and is usually as large or larger. The real moments on uranium, and their order, may be quite different, or they may vanish.", "In our tests on UO₂, CeO₂ and CeF₃, the gap in r²SCAN+U was about 1 to 3 eV too narrow (against the measured gaps in Chen and Kaltsoyannis, J. Phys. Chem. C 126, 11426, 2022; Lukens et al., Chemical Science, 2023; and Itoh et al., Journal of Luminescence, 2009).", "With spin–orbit coupling a gap in r²SCAN+U is usually too narrow, so it needn't be nearer the real one than the gap without."], "caution": "Some of these results are doubtful; see the notes after them.", "values": {"magnetic_order": "ferromagnetic", "kind_of_order_is_decided_in_this_method": false, "net_moment_μB_per_formula_unit": 3.0, "magnetisation_T": 0.081, "site_moments_μB": {"U": 2.79}, "with_spin_orbit": {"sizes_of_spin_moments_μB": {"U": 2.68}, "net_spin_moment_μB_per_formula_unit": 2.9}, "without_it_on_the_same_k_points": {"sizes_of_spin_moments_μB": {"U": 2.79}, "net_spin_moment_μB_per_formula_unit": 3.0}, "list_of_orders": [{"order": "spins opposed in all of the U–U pairs at 8.22 Å", "energy_meV_per_magnetic_atom": -0.9}, {"order": "spins opposed in 1/3 of the U–U pairs at 8.22 Å", "energy_meV_per_magnetic_atom": -0.9}, {"order": "spins opposed in 2/3 of the U–U pairs at 8.22 Å", "energy_meV_per_magnetic_atom": -0.8}, {"order": "parallel spins", "energy_meV_per_magnetic_atom": 0}]}, "structure": {"cell": {"a": 8.211, "b": 9.014, "c": 13.761, "beta": 122.38}, "sites": [["Cs", "2a", 0, 0, 0], ["Rb", "4e", 0.2029, 0.0753, 0.733], ["U", "2d", 0.5, 0, 0.5], ["Br", "4e", 0.1596, 0.1659, 0.4518], ["Br", "4e", 0.2516, 0.7356, 0.4033], ["Br", "4e", 0.4239, 0.0852, 0.2741]], "relaxed_in": "r²SCAN+U (U = 1 eV on uranium)", "starting_structure": "a calculated one from the Alexandria database"}, "ground_state": {"method": "r²SCAN+U", "program": "dft", "energy_above_hull_meV_per_atom": 26}, "notes_on_the_results": {"notes": ["By their coarse meshes of k-points, the list's energies can be several meV off.", "The magnetic order is undecided, since the lowest states are too close to rank with confidence. One of them has opposed spins and no net moment, and the values are for another. The spins lie 8.2 Å or more apart and hardly couple, so they would be paramagnetic at all but the lowest temperatures.", "This is the lowest state found from seven collinear starts. The list's distances and energies, per U, are from rougher runs with fewer k-points, on the structure relaxed from parallel spins. With the full k-points, and relaxed only where that promised a gain, the best other state lies within 0.1 meV per U of it. The list leaves out the state without moments, which lies at +2696.", "The electrons with a U may settle in several states, and this is the lowest that a search found in this cell."]}}